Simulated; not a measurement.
{"formula": "C4H6N2O7SSr", "space_group": "P-1", "property": "refractive index and optical absorption", "method": {"name": "r²SCAN+rVV10 by independent particles, moved to HSE06's gap, without excitons, local fields, phonons or spin–orbit coupling", "program": "dft", "known_error": "In our tests on 54 crystals with direct gaps over 1.2 eV, it missed the refractive index measured below the gap by 3% on average, while Abbe numbers were about a quarter too high, and absorption near the edge was often only half the measured."}, "notes": ["Local fields would lower the index and the absorption most for light polarised perpendicular to its layers. In our tests on four layered semiconductors, that index less the one within the layers was 0.2 to 0.6 too high, so a large birefringence may be half the real one, and a small one many times too small or of the wrong sign.", "The remaining notes are on the crystal's structure and ground state.", "The gap in r²SCAN+rVV10 is typically 20 to 30% too narrow, by our tests."], "values": {"refractive_index_at_long_wavelengths": 1.71, "electronic_permittivity": 2.91, "refractive_index_at_589_nm": 1.74, "refractive_index_at_589_nm_by_polarisation": {"at 25° from a": 1.58, "at 43° from b": 1.75, "at 48° from b": 1.87}, "birefringence_at_long_wavelengths": 0.255, "birefringence_at_589_nm": 0.291, "abbe_number": 28, "onset_of_direct_absorption_at_1_per_μm_eV": 4.49, "onset_above_band_gap_eV": 0.07, "onset_of_direct_absorption_at_10_per_μm_eV": 4.57, "direct_absorption_at_589_nm_per_μm": 0, "efficiency_of_an_ideal_solar_cell_0.5_μm_thick_by_direct_absorption_percent": 0.0}, "structure": {"cell": {"a": 7.001, "b": 8.927, "c": 9.056, "alpha": 118.28, "beta": 109.64, "gamma": 93.28}, "sites": [["Sr", "2i", 0.1969, 0.3385, 0.4006], ["C", "2i", 0.0839, 0.8989, 0.2877], ["C", "2i", 0.2287, 0.9931, 0.488], ["C", "2i", 0.2806, 0.7271, 0.5289], ["C", "2i", 0.3258, 0.9194, 0.5929], ["O", "2i", 0.0214, 0.9947, 0.2243], ["O", "2i", 0.0328, 0.605, 0.8583], ["O", "2i", 0.0418, 0.7339, 0.1978], ["O", "2i", 0.1107, 0.66, 0.518], ["O", "2i", 0.2963, 0.1719, 0.1151], ["O", "2i", 0.3777, 0.5443, 0.7644], ["O", "2i", 0.4133, 0.6455, 0.4909], ["N", "2i", 0.2912, 0.1676, 0.5837], ["N", "2i", 0.4609, 0.0392, 0.7632], ["H", "2i", -0.0017, 0.4795, 0.8142], ["H", "2i", 0.0307, 0.6606, 0.9812], ["H", "2i", 0.1805, 0.1144, 0.9906], ["H", "2i", 0.275, 0.5871, 0.8141], ["H", "2i", 0.3574, 0.0786, 0.1213], ["H", "2i", 0.4929, 0.647, 0.8182], ["S", "2i", 0.4596, 0.234, 0.789]], "relaxed_in": "r²SCAN+rVV10", "starting_structure": "a calculated one from the Materials Cloud three-dimensional crystals database, as copied in the data set Massive Atomic Diversity"}, "ground_state": {"method": "r²SCAN+rVV10", "program": "dft", "energy_above_hull_meV_per_atom": 139, "magnetic_order": "none"}, "notes_on_the_results": {"notes": ["Every transition is moved up by 1.00 eV, which makes the least direct gap 4.44 eV, as in HSE06. The band gap in HSE06 is 4.42 eV, and without phonons nothing is absorbed between the two.", "The transition across r²SCAN+rVV10's least direct gap, at Γ, is forbidden or nearly so: its Kane energy 2|p|²/m is under 0.01 eV. The first transition at that point whose mean Kane energy is 1 eV or more lies 2.24 eV higher.", "Some polarisation reaches 1 per μm at 4.46 eV, and at 4.97 eV all of them do, a spread of 0.51 eV. The first polarisation lies at 63° from b and the last at 23° from b, 85° apart.", "Up to 11 eV, the mean ε₂, smoothed, has 5 peaks, of which the lowest in energy and the most prominent are 2.3 at 4.7 eV, 1.6 at 5.7 eV, 2.0 at 6.8 eV and 1.9 at 8.2 eV.", "The onsets share the error of HSE06's gap. In our tests on crystals other than halides to which it gave 4 to 6 eV, HSE06 missed 14 measured band gaps by 0.4 eV on average, nearly always too narrow, and 28 edges of absorption by as much, either way."]}, "run_times": {"this_property": ["HSE06 single point with band energies (42 atoms, 12 k-points, bands at 7 k-points): 46 s on 16 vCPUs (AMD EPYC).", "r²SCAN+rVV10 single point with independent-particle optics, 2 runs (42 atoms, 36 k-points): 37 s (1 k-point for the optics, 71 empty bands) and 5.8 min (117 empty bands) on 16 vCPUs (AMD EPYC).", "Together these used 1.9 vCPU-hours."]}}